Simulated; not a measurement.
{"formula": "Ba4Ga2O7", "space_group": "P2_1/c", "property": "point defect", "of": {"defect": "interstitial H"}, "method": {"name": "HSE06 supercell at one k-point, with the atoms held where r²SCAN left them after a search in PBEsol, and corrected for its size", "program": "VASP 6.6.1, with our DFT code for the band gap and the permittivities, and pydefect 0.10.1 for the correction", "known_error": "Hydrogen's levels were 0.09 eV from measured ones on average in eight semiconductors, though in wide gaps it came out deep where a shallow state is also seen."}, "notes": ["Charges from +1 to −1 were calculated, in a supercell of 156 atoms whose images lie 12.9 Å apart. There, at one mean-value k-point, away from Γ, VASP relaxed eleven defect structures with PBEsol, and then, with r²SCAN, the best at each charge that the defect held. A relaxation stops, often at its first step in the second functional, once it is predicted to gain under 4 meV more in the first or 8 meV in the second, and that gain is counted. One that runs out of steps may have up to 50 meV left. The size correction (after Kumagai and Oba) uses a static permittivity taken as 22 to 23 by axis. In our DFT code's perturbation theory with r²SCAN a polar vibration is too near zero in frequency to fix the permittivity, and that vibration is taken as real and very soft.", "Only its likeliest places were calculated, so a lower one may have been missed. Only the nearest neighbours are listed, so longer bonds may be left out.", "The remaining notes are on the crystal's structure and ground state.", "The gap in r²SCAN is typically 20 to 30% too narrow, by our tests."], "caution": "Some of these results are doubtful; see the notes after them.", "structure": {"cell": {"a": 17.72, "b": 10.683, "c": 7.293, "beta": 98.77}, "sites": [["Ba", "4e", 0.0773, 0.0841, 0.6754], ["Ba", "4e", 0.0964, 0.7144, 0.5066], ["Ba", "4e", 0.2452, 0.2142, 0.9566], ["Ba", "4e", 0.2503, 0.5452, 0.7945], ["Ba", "4e", 0.4043, 0.7365, 0.5486], ["Ba", "4e", 0.4194, 0.1044, 0.6696], ["Ga", "4e", 0.0661, 0.0737, 0.2036], ["Ga", "4e", 0.2652, 0.5599, 0.299], ["Ga", "4e", 0.4106, 0.071, 0.187], ["O", "2a", 0, 0, 0], ["O", "4e", 0.0064, 0.6559, 0.1816], ["O", "4e", 0.1001, 0.5682, 0.8381], ["O", "4e", 0.1418, 0.1848, 0.1793], ["O", "4e", 0.1827, 0.5344, 0.4186], ["O", "4e", 0.2609, 0.0613, 0.6176], ["O", "4e", 0.2842, 0.7196, 0.2319], ["O", "4e", 0.3445, 0.1773, 0.2837], ["O", "4e", 0.3524, 0.0023, 0.9682], ["O", "4e", 0.4254, 0.5638, 0.8481], ["O", "4e", 0.4946, 0.1603, 0.1497]], "relaxed_in": "r²SCAN", "starting_structure": "a measured one from the Crystallography Open Database"}, "values": {"host_band_gap_eV": 5.04, "stable_charges": [1, -1], "transition_levels": [{"charges": "+1/-1", "above_valence_band_eV": 3.46, "below_conduction_band_eV": 1.58}]}, "ground_state": {"method": "r²SCAN", "program": "our DFT code", "energy_above_hull_meV_per_atom": 0, "magnetic_order": "none"}, "notes_on_the_results": {"notes": ["VASP then ran HSE06 on four of the defect's structures and on the perfect cell, with the atoms held. Those are the states that were stable in r²SCAN or might become so, and the hybrid hasn't tested any other charge. The valence-band top is the perfect cell's highest level, moved by r²SCAN's step from its k-point to the true top, and the gap of 5.0 eV is HSE06's by our DFT code.", "As the Fermi level rises through the gap, the defect's charge goes from +1 to −1. (+1/−1) lies 3.46 eV above the valence-band top and 1.58 eV below the conduction-band bottom. It takes more than one electron at once (negative U), and there the charge 0 lies 0.90 eV higher.", "Counting from the valence-band top, the study from r²SCAN's energies, in the same gap, has (+1/−1) at 3.35 eV.", "At a charge of +1, it has 1 O at 1.01 Å. At a charge of −1, it has 1 Ga at 1.79 Å and 2 Ba at 2.47 to 2.52 Å, and one O atom has moved 0.9 Å away from it.", "HSE06 often makes so wide a gap too narrow, by a few tenths of an eV or, in the widest, by over 2 eV, so levels may lie further from one edge or both than is given, and one just inside the true gap may be missed."]}, "run_times": {"this_property": ["Our DFT code, r²SCAN single point (78 atoms, 12 k-points): 63 s on 4 vCPUs (Intel Xeon 6975P-C).", "Our DFT code, HSE06 single point with band energies (78 atoms, 4 k-points, bands at 1 k-point): 11 min on 32 vCPUs (AMD EPYC).", "Our DFT code, r²SCAN single point with band energies (78 atoms, 16 k-points, bands at 4 k-points): 1.9 min on 16 vCPUs (Intel Xeon).", "Our DFT code, r²SCAN DFPT Γ-point phonons, permittivity and Born charges with their ground state (78 atoms, 12 k-points, further k-points of its own for the field's response): 18 min on 16 vCPUs (AMD EPYC).", "pydefect, finite-size charge corrections, 19 runs: 2 to 9 s each on 4 vCPUs, summing to 73 s.", "Its runs, timed or not, include those on the perfect crystal, and the semilocal search for the defect's structures."]}}